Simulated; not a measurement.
{"material": "amorphous SiO₂/largely crystalline HfO₂ with an oxide layer of 75% Ta and 25% P", "family": "dipole layers between amorphous silica and largely crystalline hafnia", "design": {"dopant": "Ta", "codopant": "P", "share": 25}, "added_cations_1e14_per_cm2": {"P": 1.81, "Ta": 5.44}, "method": "Learned potentials made this structure. NEP89 quenched the two films, and PET-MAD relaxed them, and then, with every mass set to 25 u, melted the middle of the stack at 5000 K, held it at 3200 K for 4.5 ps, cooled it to 1400 K in 9 ps and then to 100 K, and relaxed it. r²SCAN at 500 eV (PAW, Γ point, dipole correction) then relaxed it for up to 12 steps, towards 0.12 eV/Å. Atoms tagged 0 stayed where the potentials put them, and those tagged 2 moved as one body. The undoped stacks' and crystalline oxides' values were calculated beforehand in the DFT code, with the same PAW files. A threshold shift is the vacuum step of a blank, which is the same stack with a layer of HfO₂, less this stack's. In trials with P alone, no chain of bonds joined the silica to the hafnia in 3 of 16 cells. The shift of such a cell is that of two separate faces with the oxide between them, and not of a bonded gate stack.", "check_against_measurements": "This method missed its check: for six elements, differences between mean shifts were 0.32 V off, where 0.25 was allowed and predicting no change gives 0.44. That supports a large change's direction, and not its size. The other quantities are unchecked.", "limits": "There is no silicon channel, gate metal or fixed charge, and the layer was put at the interface by hand. The potentials have no explicit long-range electrostatics. PET-MAD's energies favour large dipoles more than r²SCAN's do, so it probably exaggerates differences between layers. The slab's free faces can set its gap. The melt's height is fixed by an assumed volume for each oxide, which the added thickness mostly repeats.", "note": "This is one small glass. Its step scatters from glass to glass by 0.6 to 1.2 V, depending on the layer, so only the mean of many is a prediction. A state's shares are as the DFT code divides it among the atoms, and another division would give other shares.", "zero_of_the_shifts": "The blank only adds HfO₂ to HfO₂, which should shift nothing, yet its vacuum step lies 0.26 ± 0.05 V from that of the stack with no layer, for an unknown cause. So the zero of these shifts is unsure by about that much, and those from the blank were mostly more negative than the measured ones. This layer's mean shift is negative from the blank and positive from the stack with no layer, so the calculation doesn't show which way it moves a threshold.", "threshold_shift_of_all_cells_V": {"mean": -0.209, "standard_error": 0.077, "cells": 125, "mean_from_the_stack_with_no_layer": 0.042}, "left_out_of_the_mean_because": "the gap was under 0.2 eV", "r2SCAN": {"vacuum_step_hafnia_less_silica_eV": -2.647, "slab_gap_eV": 0.014, "highest_filled_state_shares": {"Si": 0.0, "O": 0.4, "Hf": 0.59, "Ta": 0.0, "P": 0.0}, "lowest_empty_state_shares": {"Si": 0.05, "O": 0.95, "Hf": 0.0, "Ta": 0.0, "P": 0.0}, "threshold_shift_V": 0.626, "largest_force_left_eV_per_angstrom": 0.119, "dopants": {"P": {"effective_coordination_number": 3.95, "oxygen_bond_angstrom": 1.534, "share_of_its_oxygens_on_Si": 0.25, "share_of_its_oxygens_on_Hf": 0.38}, "Ta": {"effective_coordination_number": 4.5, "oxygen_bond_angstrom": 1.908, "share_of_its_oxygens_on_Si": 0.28, "share_of_its_oxygens_on_Hf": 0.36}}, "Si_O_Si_bridges": 43, "oxygens_on_one_Si": 10, "O_O_bonds": 0}, "structure_from_the_learned_potentials": {"cell_angstrom": [10.5, 10.5, 30.0], "elements": "Si O O Si O O Si O O O O O O O O O O O Si Si O Si O O O O Si Si O O Si O O Si Si O Si O Si Si O O O O Si Si O O O O O O O Si Si O O O Si Si Si O O Si O O O Si O O O Si O Hf Hf O Hf O O O Hf O O Hf O O O O O O Hf Hf Hf O O O O Hf O Hf Hf O O Hf Hf O O Hf O Hf Hf O Hf O Hf O Hf O O O O O Hf O O Hf O O O Hf O O O O O O O O O O O Hf O Hf Ta Ta O O O O O O O Ta O O O O O O Ta O O O Ta P O O P Ta O O", "tags": "1101100101110010011011110110010001000101000001111001001000110110100010101112221221122122211212112222111212211222211211112211221211212112212211121111111111111111111111111111", "positions_angstrom": [[4.936, 9.86, 11.358], [3.586, 6.697, 9.814], [6.627, 9.704, 5.446], [1.704, 7.894, 12.993], [5.664, 7.117, 14.167], [6.718, 4.893, 7.64], [4.509, 2.993, 8.353], [5.884, 2.909, 9.18], [7.6, 8.615, 7.738], [9.386, 2.251, 13.309], [3.896, 6.084, 12.416], [8.325, 9.212, 10.183], [5.556, 5.339, 5.302], [1.045, 4.351, 5.963], [6.412, 10.49, 11.387], [8.348, 3.036, 8.303], [1.243, 9.675, 5.577], [7.477, 4.421, 10.348], [0.386, 5.187, 12.04], [0.204, 8.68, 6.353], [4.985, 8.256, 11.592], [7.835, 9.736, 11.616], [2.337, 2.375, 10.526], [10.046, 7.807, 8.567], [4.457, 6.346, 7.422], [9.037, 0.222, 11.989], [3.731, 7.266, 11.278], [7.862, 9.688, 6.522], [9.864, 2.401, 6.266], [1.047, 4.61, 10.671], [4.021, 10.445, 8.462], [7.293, 3.114, 5.855], [2.915, 6.08, 5.329], [0.999, 3.12, 9.945], [3.371, 5.82, 8.485], [4.822, 3.277, 6.773], [7.117, 3.914, 8.883], [1.054, 9.022, 13.959], [1.555, 5.878, 6.219], [4.169, 6.558, 13.958], [3.652, 4.265, 8.902], [3.831, 10.454, 5.342], [1.917, 5.953, 7.8], [3.85, 1.557, 8.552], [6.113, 4.17, 6.301], [10.058, 1.425, 12.051], [6.975, 6.257, 12.135], [9.386, 5.561, 11.698], [0.564, 4.02, 13.208], [1.891, 1.73, 6.195], [5.171, 9.845, 7.481], [1.031, 1.002, 12.601], [8.015, 0.734, 7.011], [0.844, 2.901, 6.699], [7.149, 7.231, 13.429], [9.223, 9.119, 5.845], [2.683, 10.059, 7.627], [0.941, 3.118, 8.313], [8.478, 8.148, 9.004], [7.977, 5.797, 10.972], [2.395, 0.167, 6.14], [2.381, 8.186, 11.561], [7.591, 8.668, 12.8], [8.362, 2.306, 6.832], [4.158, 9.936, 9.95], [4.749, 7.971, 5.423], [0.517, 7.113, 5.961], [4.431, 6.442, 5.808], [8.042, 6.751, 9.67], [0.293, 8.938, 7.96], [10.257, 2.3, 10.689], [5.069, 9.499, 5.882], [0.038, 9.138, 19.067], [6.616, 1.994, 20.562], [9.149, 0.322, 19.194], [3.688, 9.141, 22.878], [4.806, 7.393, 23.167], [6.171, 0.39, 24.639], [2.378, 7.23, 20.724], [3.687, 5.646, 22.879], [4.803, 0.392, 23.164], [7.387, 3.927, 20.686], [0.157, 2.622, 18.852], [7.469, 9.135, 24.268], [3.688, 2.144, 22.877], [10.396, 7.452, 21.031], [8.939, 5.639, 22.879], [6.215, 2.136, 22.681], [8.613, 0.386, 24.69], [6.866, 5.594, 16.151], [9.252, 7.583, 19.184], [2.22, 9.14, 24.272], [1.069, 5.615, 20.61], [3.364, 3.894, 24.691], [10.117, 5.666, 19.234], [2.325, 3.935, 20.379], [8.613, 3.884, 24.688], [4.803, 3.894, 23.165], [8.618, 7.388, 24.696], [7.466, 2.135, 24.265], [3.935, 0.384, 19.336], [5.0, 4.49, 17.391], [3.241, 2.871, 13.319], [2.218, 2.142, 24.267], [3.899, 7.325, 19.398], [0.922, 3.892, 24.641], [8.94, 9.135, 22.878], [1.363, 9.128, 20.579], [2.621, 5.893, 18.382], [10.057, 7.387, 23.17], [10.053, 3.887, 23.165], [0.969, 9.131, 22.688], [7.468, 5.636, 24.268], [8.992, 4.24, 14.617], [6.627, 9.116, 20.6], [3.37, 7.394, 24.698], [1.244, 2.153, 20.564], [7.97, 9.222, 18.952], [5.193, 0.292, 20.966], [5.31, 8.972, 19.051], [6.216, 9.134, 22.684], [6.176, 7.388, 24.641], [3.6, 3.808, 18.76], [10.301, 3.836, 21.049], [6.172, 3.89, 24.639], [2.218, 5.642, 24.271], [10.366, 0.515, 20.859], [0.965, 2.136, 22.683], [4.631, 5.288, 19.9], [9.024, 3.862, 19.148], [6.216, 5.637, 22.683], [3.036, 7.784, 14.007], [0.966, 5.636, 22.685], [7.704, 7.3, 20.57], [7.998, 2.05, 19.029], [3.364, 0.393, 24.689], [8.938, 2.135, 22.875], [1.911, 0.367, 16.254], [0.926, 7.387, 24.646], [0.922, 0.392, 24.64], [7.723, 0.325, 20.853], [6.448, 5.722, 20.615], [5.158, 7.466, 21.044], [10.054, 0.386, 23.166], [8.896, 5.772, 16.0], [2.775, 1.63, 12.209], [2.843, 9.111, 19.094], [7.042, 9.51, 16.2], [10.068, 0.791, 17.366], [5.241, 6.999, 17.527], [2.159, 3.782, 17.058], [4.022, 0.193, 12.406], [8.976, 4.294, 17.244], [2.135, 5.637, 16.491], [0.959, 6.491, 12.806], [4.96, 0.479, 17.583], [0.452, 5.66, 15.796], [4.143, 9.222, 15.685], [0.37, 2.658, 15.339], [9.081, 7.14, 17.232], [0.999, 1.886, 17.082], [1.937, 7.722, 16.576], [3.53, 5.659, 15.168], [8.32, 6.806, 14.443], [5.537, 9.288, 17.013], [10.073, 3.31, 14.193], [4.865, 2.442, 19.618], [7.0, 5.532, 18.607], [6.019, 5.629, 17.395], [2.291, 9.155, 15.52], [2.407, 0.467, 20.819], [2.478, 1.798, 18.589]]}, "structure_after_r2SCAN": {"cell_angstrom": [10.5, 10.5, 30.0], "elements": "Si O O Si O O Si O O O O O O O O O O O Si Si O Si O O O O Si Si O O Si O O Si Si O Si O Si Si O O O O Si Si O O O O O O O Si Si O O O Si Si Si O O Si O O O Si O O O Si O Hf Hf O Hf O O O Hf O O Hf O O O O O O Hf Hf Hf O O O O Hf O Hf Hf O O Hf Hf O O Hf O Hf Hf O Hf O Hf O Hf O O O O O Hf O O Hf O O O Hf O O O O O O O O O O O Hf O Hf Ta Ta O O O O O O O Ta O O O O O O Ta O O O Ta P O O P Ta O O", "tags": "1101100101110010011011110110010001000101000001111001001000110110100010101112221221122122211212112222111212211222211211112211221211212112212211121111111111111111111111111111", "positions_angstrom": [[4.964, 9.915, 11.299], [3.605, 6.702, 9.808], [6.627, 9.704, 5.446], [1.68, 8.054, 12.884], [5.618, 7.339, 14.121], [6.718, 4.893, 7.64], [4.509, 2.993, 8.353], [5.879, 2.922, 9.194], [7.6, 8.615, 7.738], [9.403, 2.404, 13.319], [3.849, 6.2, 12.41], [8.586, 9.263, 10.116], [5.556, 5.339, 5.302], [1.045, 4.351, 5.963], [6.452, 10.495, 11.144], [8.348, 3.036, 8.303], [1.243, 9.675, 5.577], [7.503, 4.465, 10.328], [0.324, 5.368, 11.936], [0.204, 8.68, 6.353], [4.991, 8.315, 11.574], [7.893, 9.792, 11.452], [2.325, 2.492, 10.546], [9.874, 7.385, 8.598], [4.457, 6.346, 7.422], [8.949, 0.383, 11.985], [3.726, 7.35, 11.234], [7.862, 9.688, 6.522], [9.864, 2.401, 6.266], [1.005, 4.721, 10.61], [4.021, 10.445, 8.462], [7.293, 3.114, 5.855], [2.915, 6.08, 5.329], [0.984, 3.207, 9.937], [3.371, 5.82, 8.485], [4.822, 3.277, 6.773], [7.117, 3.914, 8.883], [1.011, 9.193, 13.825], [1.555, 5.878, 6.219], [4.13, 6.753, 13.918], [3.652, 4.265, 8.902], [3.831, 10.454, 5.342], [1.917, 5.953, 7.8], [3.85, 1.557, 8.552], [6.113, 4.17, 6.301], [10.026, 1.536, 12.05], [6.92, 6.181, 12.258], [9.342, 5.787, 11.578], [0.492, 4.236, 13.148], [1.891, 1.73, 6.195], [5.171, 9.845, 7.481], [1.003, 1.058, 12.546], [8.015, 0.734, 7.011], [0.844, 2.901, 6.699], [7.103, 7.35, 13.371], [9.223, 9.119, 5.845], [2.683, 10.059, 7.627], [0.941, 3.118, 8.313], [8.486, 8.084, 8.987], [7.849, 5.884, 10.974], [2.395, 0.167, 6.14], [2.394, 8.307, 11.467], [7.57, 8.712, 12.618], [8.362, 2.306, 6.832], [4.103, 9.931, 9.944], [4.749, 7.971, 5.423], [0.517, 7.113, 5.961], [4.431, 6.442, 5.808], [7.615, 6.952, 9.805], [0.293, 8.938, 7.96], [10.236, 2.422, 10.699], [5.069, 9.499, 5.882], [-0.035, 9.405, 19.074], [6.552, 2.425, 20.527], [9.084, 0.608, 19.204], [3.764, 9.459, 22.842], [4.881, 7.711, 23.131], [6.246, 0.708, 24.603], [2.359, 7.566, 20.685], [3.762, 5.964, 22.843], [4.879, 0.71, 23.128], [7.533, 4.31, 20.49], [0.2, 2.933, 18.796], [7.544, 9.453, 24.232], [3.764, 2.462, 22.841], [10.396, 7.734, 21.001], [9.014, 5.957, 22.843], [6.29, 2.454, 22.645], [8.688, 0.704, 24.654], [6.797, 5.957, 16.1], [9.166, 7.836, 19.199], [2.296, 9.458, 24.236], [1.098, 5.918, 20.539], [3.44, 4.212, 24.655], [10.118, 5.959, 19.2], [2.341, 4.215, 20.303], [8.688, 4.202, 24.653], [4.878, 4.212, 23.129], [8.693, 7.706, 24.66], [7.541, 2.453, 24.229], [3.937, 0.67, 19.265], [4.924, 4.864, 17.308], [3.116, 2.873, 13.381], [2.293, 2.46, 24.231], [3.853, 7.647, 19.342], [0.997, 4.21, 24.605], [9.015, 9.453, 22.842], [1.34, 9.439, 20.52], [2.46, 6.222, 18.357], [10.132, 7.705, 23.134], [10.128, 4.205, 23.13], [1.044, 9.448, 22.652], [7.544, 5.954, 24.232], [8.951, 4.454, 14.606], [6.606, 9.401, 20.548], [3.445, 7.712, 24.662], [1.263, 2.455, 20.515], [7.928, 9.505, 18.932], [5.168, 0.612, 20.917], [5.278, 9.262, 18.966], [6.292, 9.452, 22.648], [6.252, 7.706, 24.605], [3.594, 4.088, 18.68], [10.367, 4.142, 21.019], [6.247, 4.208, 24.603], [2.293, 5.96, 24.235], [10.364, 0.831, 20.832], [1.04, 2.454, 22.647], [4.5, 5.672, 19.726], [9.077, 4.123, 19.105], [6.291, 5.955, 22.647], [2.999, 7.978, 13.922], [1.041, 5.954, 22.649], [7.65, 7.572, 20.589], [8.001, 2.344, 19.0], [3.439, 0.711, 24.653], [9.013, 2.453, 22.839], [1.852, 0.61, 16.146], [1.002, 7.705, 24.61], [0.998, 0.71, 24.604], [7.666, 0.656, 20.804], [6.29, 5.903, 20.591], [5.109, 7.787, 20.995], [10.129, 0.704, 23.13], [8.843, 6.058, 15.983], [2.762, 1.678, 12.189], [2.788, 9.431, 19.032], [6.966, 9.719, 16.184], [10.067, 1.074, 17.379], [5.016, 7.368, 17.304], [2.162, 4.052, 17.021], [4.11, 0.302, 12.356], [8.809, 4.612, 17.245], [2.091, 5.913, 16.467], [0.924, 6.661, 12.705], [4.845, 0.727, 17.458], [0.394, 5.91, 15.811], [4.084, 9.549, 15.479], [0.353, 2.937, 15.323], [9.052, 7.415, 17.213], [1.009, 2.118, 17.025], [1.944, 8.004, 16.48], [3.477, 5.883, 15.132], [8.297, 7.056, 14.416], [5.409, 9.534, 16.892], [10.033, 3.533, 14.159], [4.88, 2.691, 19.39], [6.798, 6.121, 18.552], [5.899, 6.044, 17.302], [2.236, 9.406, 15.372], [2.408, 0.771, 20.763], [2.455, 2.039, 18.519]]}, "run_times": ["melt and quench of 2 cells with the learned potential PET-MAD, 64 runs (172 atoms): 3,131 to 8,071 s each on 4 vCPUs (AMD EPYC).", "r²SCAN relaxation, 128 runs (172 atoms): 114 to 1,486 s each on 16 vCPUs (AMD EPYC, Intel Xeon).", "HSE06 single point, 4 runs (172 atoms): 612 to 1,026 s each on 16 vCPUs (AMD EPYC, Intel Xeon)."]}